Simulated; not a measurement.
{"formula": "C7H14Cl2N6OS2", "space_group": "P-1", "property": "band gap", "method": {"name": "HSE06, without phonons or spin–orbit coupling, but for the values that name the coupling", "program": "dft", "known_error": ""}, "notes": ["HSE06's band edges were sought on its k-mesh, at points where the ground state's bands lie at or near their edges, and where its own levels pointed to a narrower gap. So a place that symmetry doesn't fix is usually taken from those bands, and is only rough.", "Coordinates of k are in the reciprocal axes of the conventional cell."], "structure": {"cell": {"a": 6.641, "b": 8.841, "c": 12.843, "alpha": 104.01, "beta": 97.14, "gamma": 109.9}, "sites": [["C", "2i", -0.0028, 0.2976, 0.0458], ["C", "2i", 0.0449, 0.2923, 0.9446], ["C", "2i", 0.0648, 0.8606, 0.1399], ["C", "2i", 0.16, 0.8489, 0.9457], ["C", "2i", 0.2775, 0.0061, 0.3558], ["C", "2i", 0.2821, 0.4796, 0.3408], ["C", "2i", 0.3149, 0.6856, 0.7882], ["H", "2i", 0.0773, 0.4114, 0.1151], ["H", "2i", 0.1619, 0.4015, 0.931], ["H", "2i", 0.145, 0.1524, 0.4487], ["H", "2i", 0.1539, 0.5229, 0.3154], ["H", "2i", 0.1937, 0.6321, 0.6246], ["H", "2i", 0.2667, 0.3646, 0.2783], ["H", "2i", 0.2613, 0.4513, 0.4176], ["H", "2i", 0.3415, 0.5109, 0.6598], ["H", "2i", 0.4214, 0.2, 0.5004], ["H", "2i", 0.3947, 0.9421, 0.6152], ["H", "2i", 0.4496, 0.5418, 0.8539], ["H", "2i", 0.4404, 0.8796, 0.2706], ["H", "2i", 0.469, 0.7292, 0.9454], ["H", "2i", 0.4985, 0.6496, 0.2955], ["O", "2i", 0.4949, 0.6105, 0.361], ["N", "2i", 0.2021, 0.9998, 0.1253], ["N", "2i", 0.2534, 0.9927, 0.0277], ["N", "2i", 0.2807, 0.6038, 0.6838], ["N", "2i", 0.2834, 0.1277, 0.4395], ["N", "2i", 0.4071, 0.6451, 0.8687], ["N", "2i", 0.4516, 0.9758, 0.3369], ["S", "2i", 0.0117, 0.8716, 0.2727], ["S", "2i", 0.2322, 0.8577, 0.8182], ["Cl", "2i", 0.1025, 0.7548, 0.5122], ["Cl", "2i", 0.4655, 0.6772, 0.1386]], "relaxed_in": "r²SCAN+rVV10", "starting_structure": "a measured one from the Crystallography Open Database"}, "values": {"band_gap_eV": 3.97, "gap_type": "indirect, but nearly direct", "valence_top_at": "zone-boundary point k = (0, 0.5, −0.5)", "conduction_bottom_at": "near k = (0.29, −0.67, 0.16)", "least_direct_gap_eV": 3.99, "least_direct_gap_at": "zone-boundary point k = (0, 0.5, −0.5)", "band_gap_with_spin_orbit_eV": 3.97}, "ground_state": {"method": "r²SCAN+rVV10", "program": "dft", "energy_above_hull_meV_per_atom": 212, "band_gap_eV": 3.05, "magnetic_order": "none"}, "notes_on_the_results": {"notes": ["Spin–orbit coupling doesn't change the gap in r²SCAN on this structure, and so is taken not to change HSE06's.", "The remaining notes are on the crystal's structure and ground state.", "Its volume ends 5% smaller than in the measured structure from which it began. The calculation leaves out thermal and zero-point expansion."]}, "run_times": {"this_property": ["HSE06 single point with band energies (64 atoms, 12 k-points, bands at 7 k-points): 34 s on 32 vCPUs (Intel Xeon).", "r²SCAN single point, 2 runs (64 atoms): 13 s (18 k-points) and 43 s (72 k-points) on 16 vCPUs (Intel Xeon).", "r²SCAN single point with band energies, 3 runs (64 atoms, 18 k-points): from 8 s (bands at 15 k-points) to 26 s (bands at 46 k-points) on 16 vCPUs, summing to 58 s.", "r²SCAN+SOC single point with band energies (64 atoms, 18 k-points, with a search for the band edges over many further k-points): 18 s on 16 vCPUs (AMD EPYC).", "Together these used 53 vCPU-minutes.", "Of these, the runs added for a study of the band edges with spin–orbit coupling (methods run: r²SCAN, r²SCAN+SOC) used 35 vCPU-minutes.", "A calculation may also rest on runs that weren't added for it."]}}